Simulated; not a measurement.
{"material": "Pt(001) on CaWO₄(001) (scheelite structure)", "family": "metal films on oxides and halides", "design": {"metal": "Pt(001)", "substrate": "CaWO4(001)"}, "interface": "Pt(001) on CaWO₄(001) (scheelite structure)", "metal_structure": "fcc", "model": "A clean film on a clean face, at 0 K. It is strained to a common cell with at least six of its atoms to a layer, and never to a smaller one or a multiple of that, even where the two lattices match, so it usually meets the face at many different sites. The work of adhesion is the work to part them, or twice the metal's surface energy if that is less. The contact angle follows from it by the Young–Dupré equation.", "method": "r²SCAN+rVV10 with PAW at 450 eV, in the DFT code. The learned potential PET-MAD searched for the face's reconstruction and the film's placing, and DFT relaxed the lowest that it found, with the ceramic's lower half held and the film's outer layers rigid. There is no dipole correction. Each material's crystal and surface energy, and an insulator's band edges, were calculated once beforehand, and aren't among this design's timed runs.", "check_against_measurements": {"summary": "The work of adhesion was compared with published wetting, mostly read at second hand (Harding 1970, Ogino 1973, Li 1992, Gladkikh 2015, and others). Nearly all is of liquid drops, whose works were divided by 0.78, the median ratio of the liquids' measured tensions to the calculated surface energies. On 46 pairs, changes were 0.73 J/m² off, against 0.84 for predicting none, but changes of substrate alone were no better than predicting none, and Fe, Co and Ni on silica came out about 1 J/m² too low. So the least change is supported only for a change of metal. A single contact angle, fitted to all pairs, does better, at 0.60. Pairs that reacted in the laboratory were left out, though some are allowed here, such as Ti on MgO. The angle was not scored, and the height and the barrier are unchecked. Three pairs that were found later, on Y₂O₃ and BaTiO₃, were missed by 0.4 to 0.6 J/m², and leave those figures nearly as they are. Only 16 of the listed crystals were compared, so the rest are unchecked, as are films of Sb, Bi and compounds.", "properties": {"work of adhesion": {"bar": "missed, with an error in a change of 0.73 J/m² where at most 0.45 was allowed, and 73% of signs right where 80% were needed", "least_change_taken_as_resolved": "0.8 J/m²"}}, "failed": {"a work of adhesion's change between two substrates": "an error in a change of 0.68 J/m², against a bar of 0.45 and 0.60 for predicting no change"}}, "known_limit": "The work to part is the strained film's, while the metal's surface energy is the unstrained one. The contact angle, the cap on the work of adhesion and any interface energy therefore mix the two, and may be biased where the strain changes the film's area by over 5%, as it does in this cell. The size of that bias wasn't calculated.", "warnings": ["There is no Hubbard U, and no spin unless the metal is a magnet, so electrons that pass to the oxide's cations are poorly described."], "work_of_adhesion_J_per_m2": 0.78, "work_to_part_J_per_m2": 0.78, "work_to_part_before_sides_relax_J_per_m2": 1.43, "work_to_part_by_PET_MAD_J_per_m2": 0.37, "given_back_as_sides_relax_J_per_m2": {"film": 0.17, "ceramic": 0.47}, "contact_angle_degrees": 133, "metal_surface_energy_J_per_m2": 2.5, "ceramic_surface_energy_mean_of_both_faces_J_per_m2": 0.75, "first_layer_above_highest_ceramic_atom_angstrom": 1.89, "first_layer_to_nearest_ceramic_atom": {"Pt–O": {"least_angstrom": 2.08, "mean_angstrom": 2.49, "film_atoms": 13, "film_atoms_near_the_least": 8, "near_means_within_angstrom": 0.35}, "Pt–Ca": {"least_angstrom": 3.11, "mean_angstrom": 3.56, "film_atoms": 13, "film_atoms_near_the_least": 7, "near_means_within_angstrom": 0.35}, "Pt–W": {"least_angstrom": 2.71, "mean_angstrom": 3.39, "film_atoms": 13, "film_atoms_near_the_least": 4, "near_means_within_angstrom": 0.35}}, "in_the_top_angstrom_of_a_cell_of_the_bare_face": "2 O", "area_angstrom2": 108.8, "film_principal_strains": [0.0424, 0.0424], "angle_as_laid_between_film_shortest_in_plane_bond_and_face_shortest_repeat_degrees": 33.7, "k_mesh": [3, 3, 1], "electron_barrier_with_HSE06_edges_eV": 2.0, "ceramic_HSE06_gap_on_its_mesh_eV": 5.69, "barrier_range_over_the_middle_atoms_eV": 0.43, "barrier_definition": "The bulk's HSE06 conduction edge, lined up on the electrostatic potential at the slab's middle atoms, less the slab's r²SCAN+rVV10 Fermi level. The range is the span of those atoms' line-ups. That span is between single sites of a thin, relaxed slab, and isn't the mean's error. In 173 test designs the innermost atoms alone moved the mean by at most about 0.25 eV.", "bulk_HSE06_and_r2SCAN_edges_seconds_on_16_CPUs": 57, "crystals": ["CaWO₄ is indexed in I41/a, with a = 5.217 Å, c = 11.261 Å, as DFT relaxed it. It started from the Crystallography Open Database's entry 9009627, which PET-MAD relaxed first."], "structure_relaxed_by_PET_MAD": {"cell_angstrom": [[10.433, 0.0, 0.0], [0.0, 10.433, 0.0], [0.0, 0.0, 28.999]], "elements": ["O", "O", "O", "O", "O", "O", "O", "O", "Ca", "Ca", "Ca", "Ca", "W", "W", "W", "W", "O", "O", "O", "O", "O", "O", "O", "O", "O", "O", "O", "O", "O", "O", "O", "O", "Ca", "Ca", "Ca", "Ca", "W", "W", "W", "W", "O", "O", "O", "O", "O", "O", "O", "O", "O", "O", "O", "O", "O", "O", "O", "O", "Ca", "Ca", "Ca", "Ca", "W", "W", "W", "W", "O", "O", "O", "O", "O", "O", "O", "O", "O", "O", "O", "O", "O", "O", "O", "O", "Ca", "Ca", "Ca", "Ca", "W", "W", "W", "W", "O", "O", "O", "O", "O", "O", "O", "O", "Pt", "Pt", "Pt", "Pt", "Pt", "Pt", "Pt", "Pt", "Pt", "Pt", "Pt", "Pt", "Pt", "Pt", "Pt", "Pt", "Pt", "Pt", "Pt", "Pt", "Pt", "Pt", "Pt", "Pt", "Pt", "Pt", "Pt", "Pt", "Pt", "Pt", "Pt", "Pt", "Pt", "Pt", "Pt", "Pt", "Pt", "Pt", "Pt", "Pt", "Pt", "Pt", "Pt", "Pt", "Pt", "Pt", "Pt", "Pt", "Pt", "Pt", "Pt", "Pt"], "positions_angstrom": [[4.069, 0.885, 5.5], [4.069, 6.101, 5.5], [9.285, 0.885, 5.5], [9.285, 6.101, 5.5], [1.153, 4.341, 5.501], [1.153, 9.557, 5.501], [6.37, 4.341, 5.501], [6.37, 9.557, 5.501], [2.61, 2.612, 6.505], [2.61, 7.829, 6.505], [7.827, 2.612, 6.505], [7.827, 7.829, 6.505], [0.002, 0.004, 6.503], [0.002, 5.221, 6.503], [5.219, 0.004, 6.503], [5.219, 5.221, 6.503], [4.304, 3.931, 7.402], [4.304, 9.147, 7.402], [9.52, 3.931, 7.402], [9.52, 9.147, 7.402], [0.915, 1.295, 7.402], [0.915, 6.512, 7.402], [6.132, 1.295, 7.402], [6.132, 6.512, 7.402], [3.473, 1.25, 8.287], [3.473, 6.466, 8.287], [8.69, 1.25, 8.287], [8.69, 6.466, 8.287], [1.745, 3.975, 8.285], [1.745, 9.191, 8.285], [6.961, 3.975, 8.285], [6.961, 9.191, 8.285], [0.001, 2.611, 9.237], [0.001, 7.827, 9.237], [5.218, 2.611, 9.237], [5.218, 7.827, 9.237], [2.61, 0.003, 9.245], [2.61, 5.219, 9.245], [7.826, 0.003, 9.245], [7.826, 5.219, 9.245], [3.867, 4.403, 10.221], [3.867, 9.62, 10.221], [9.084, 4.403, 10.221], [9.084, 9.62, 10.221], [1.349, 0.814, 10.221], [1.349, 6.03, 10.221], [6.566, 0.814, 10.221], [6.566, 6.03, 10.221], [1.304, 3.436, 11.149], [1.315, 8.63, 11.121], [6.521, 3.423, 11.19], [6.534, 8.616, 11.164], [3.899, 1.802, 11.122], [3.91, 6.996, 11.15], [9.115, 1.816, 11.165], [9.128, 7.009, 11.188], [-0.009, 0.001, 12.086], [-0.008, 5.209, 12.144], [5.226, -0.002, 12.086], [5.225, 5.224, 12.142], [2.616, 2.626, 12.051], [2.601, 7.81, 12.051], [7.83, 2.624, 12.106], [7.822, 7.81, 12.105], [1.807, 1.368, 13.019], [1.83, 6.535, 13.038], [7.04, 1.355, 13.078], [7.059, 6.534, 13.095], [3.389, 3.902, 13.035], [3.41, 9.069, 13.016], [8.594, 3.901, 13.095], [8.613, 9.079, 13.076], [0.741, 3.88, 14.245], [0.808, 9.101, 14.014], [5.965, 3.891, 14.264], [5.997, 9.125, 14.091], [4.416, 1.33, 14.016], [4.482, 6.555, 14.25], [9.652, 1.308, 14.093], [9.689, 6.544, 14.266], [2.61, -0.002, 14.765], [2.611, 5.214, 14.898], [7.825, -0.006, 14.872], [7.826, 5.217, 14.991], [-0.028, 2.537, 15.146], [0.104, 7.876, 15.105], [5.123, 2.555, 15.104], [5.25, 7.897, 15.15], [1.366, 1.594, 15.856], [1.601, 7.094, 15.797], [6.45, 1.58, 15.904], [6.734, 7.146, 15.92], [3.626, 3.339, 15.796], [3.864, 8.85, 15.862], [8.931, 3.303, 15.922], [9.215, 8.86, 15.906], [17.385, 4.147, 17.984], [11.023, 4.778, 17.924], [8.718, 6.315, 17.984], [15.077, 5.685, 17.922], [12.677, 7.01, 17.804], [10.305, 8.701, 17.727], [7.839, 10.448, 18.02], [16.587, 8.158, 17.756], [14.279, 9.847, 17.723], [11.829, 11.049, 17.726], [9.524, 2.307, 17.759], [15.806, 12.196, 17.732], [13.424, 3.464, 17.8], [7.426, 2.037, 19.701], [11.535, 2.766, 19.662], [9.058, 4.344, 19.722], [15.437, 3.604, 19.735], [13.052, 5.229, 19.751], [10.665, 6.855, 19.735], [8.245, 8.424, 19.7], [17.043, 6.119, 19.72], [14.567, 7.696, 19.66], [12.198, 9.272, 19.601], [9.876, 10.883, 19.673], [16.23, 10.009, 19.672], [13.904, 11.62, 19.601], [17.467, 4.026, 21.536], [11.046, 4.829, 21.536], [8.639, 6.434, 21.536], [15.059, 5.631, 21.536], [12.651, 7.236, 21.536], [10.244, 8.841, 21.536], [7.836, 10.446, 21.536], [16.664, 8.039, 21.536], [14.256, 9.644, 21.536], [11.849, 11.249, 21.536], [9.441, 2.421, 21.536], [15.862, 12.052, 21.536], [13.454, 3.224, 21.536], [7.435, 2.02, 23.499], [11.448, 2.822, 23.499], [9.04, 4.427, 23.499], [15.46, 3.625, 23.499], [13.053, 5.23, 23.499], [10.645, 6.835, 23.499], [8.238, 8.44, 23.499], [17.066, 6.032, 23.499], [14.658, 7.637, 23.499], [12.25, 9.242, 23.499], [9.843, 10.848, 23.499], [16.263, 10.045, 23.499], [13.855, 11.65, 23.499]]}, "structure_relaxed_by_DFT": {"cell_angstrom": [[10.433, 0.0, 0.0], [0.0, 10.433, 0.0], [0.0, 0.0, 28.999]], "elements": ["O", "O", "O", "O", "O", "O", "O", "O", "Ca", "Ca", "Ca", "Ca", "W", "W", "W", "W", "O", "O", "O", "O", "O", "O", "O", "O", "O", "O", "O", "O", "O", "O", "O", "O", "Ca", "Ca", "Ca", "Ca", "W", "W", "W", "W", "O", "O", "O", "O", "O", "O", "O", "O", "O", "O", "O", "O", "O", "O", "O", "O", "Ca", "Ca", "Ca", "Ca", "W", "W", "W", "W", "O", "O", "O", "O", "O", "O", "O", "O", "O", "O", "O", "O", "O", "O", "O", "O", "Ca", "Ca", "Ca", "Ca", "W", "W", "W", "W", "O", "O", "O", "O", "O", "O", "O", "O", "Pt", "Pt", "Pt", "Pt", "Pt", "Pt", "Pt", "Pt", "Pt", "Pt", "Pt", "Pt", "Pt", "Pt", "Pt", "Pt", "Pt", "Pt", "Pt", "Pt", "Pt", "Pt", "Pt", "Pt", "Pt", "Pt", "Pt", "Pt", "Pt", "Pt", "Pt", "Pt", "Pt", "Pt", "Pt", "Pt", "Pt", "Pt", "Pt", "Pt", "Pt", "Pt", "Pt", "Pt", "Pt", "Pt", "Pt", "Pt", "Pt", "Pt", "Pt", "Pt"], "positions_angstrom": [[4.069, 0.885, 5.5], [4.069, 6.101, 5.5], [9.285, 0.885, 5.5], [9.285, 6.101, 5.5], [1.153, 4.341, 5.501], [1.153, 9.557, 5.501], [6.37, 4.341, 5.501], [6.37, 9.557, 5.501], [2.61, 2.612, 6.505], [2.61, 7.829, 6.505], [7.827, 2.612, 6.505], [7.827, 7.829, 6.505], [0.002, 0.004, 6.503], [0.002, 5.221, 6.503], [5.219, 0.004, 6.503], [5.219, 5.221, 6.503], [4.304, 3.931, 7.402], [4.304, 9.147, 7.402], [9.52, 3.931, 7.402], [9.52, 9.147, 7.402], [0.915, 1.295, 7.402], [0.915, 6.512, 7.402], [6.132, 1.295, 7.402], [6.132, 6.512, 7.402], [3.473, 1.25, 8.287], [3.473, 6.466, 8.287], [8.69, 1.25, 8.287], [8.69, 6.466, 8.287], [1.745, 3.975, 8.285], [1.745, 9.191, 8.285], [6.961, 3.975, 8.285], [6.961, 9.191, 8.285], [0.001, 2.611, 9.237], [0.001, 7.827, 9.237], [5.218, 2.611, 9.237], [5.218, 7.827, 9.237], [2.61, 0.003, 9.245], [2.61, 5.219, 9.245], [7.826, 0.003, 9.245], [7.826, 5.219, 9.245], [3.867, 4.403, 10.221], [3.867, 9.62, 10.221], [9.084, 4.403, 10.221], [9.084, 9.62, 10.221], [1.349, 0.814, 10.221], [1.349, 6.03, 10.221], [6.566, 0.814, 10.221], [6.566, 6.03, 10.221], [1.313, 3.447, 11.092], [1.325, 8.643, 11.056], [6.529, 3.436, 11.132], [6.544, 8.628, 11.102], [3.889, 1.79, 11.057], [3.901, 6.986, 11.092], [9.102, 1.805, 11.101], [9.118, 6.998, 11.132], [-0.01, 0.005, 12.063], [-0.01, 5.208, 12.141], [5.224, -0.003, 12.064], [5.225, 5.227, 12.142], [2.618, 2.626, 12.0], [2.596, 7.808, 12.0], [7.828, 2.625, 12.056], [7.818, 7.809, 12.056], [1.794, 1.381, 12.967], [1.826, 6.531, 12.982], [7.025, 1.367, 13.03], [7.049, 6.539, 13.046], [3.388, 3.903, 12.982], [3.422, 9.052, 12.968], [8.598, 3.895, 13.045], [8.621, 9.068, 13.03], [0.73, 3.887, 14.2], [0.825, 9.096, 13.906], [5.977, 3.882, 14.183], [6.002, 9.129, 13.994], [4.389, 1.339, 13.913], [4.483, 6.548, 14.208], [9.644, 1.305, 13.993], [9.672, 6.555, 14.189], [2.608, 0.0, 14.683], [2.606, 5.218, 14.833], [7.823, 0.001, 14.798], [7.824, 5.219, 14.946], [-0.048, 2.524, 15.073], [0.099, 7.892, 15.015], [5.119, 2.548, 15.015], [5.262, 7.913, 15.078], [1.351, 1.563, 15.764], [1.616, 7.114, 15.673], [6.418, 1.519, 15.806], [6.78, 7.187, 15.819], [3.61, 3.335, 15.679], [3.867, 8.877, 15.773], [8.869, 3.252, 15.816], [9.24, 8.928, 15.807], [17.346, 4.165, 17.829], [11.033, 4.735, 17.8], [8.749, 6.286, 17.828], [15.053, 5.704, 17.806], [12.661, 6.974, 17.659], [10.331, 8.653, 17.605], [7.834, 10.442, 17.912], [16.566, 8.178, 17.631], [14.275, 9.861, 17.628], [11.827, 11.028, 17.627], [9.53, 2.274, 17.63], [15.769, 12.232, 17.607], [13.419, 3.448, 17.67], [7.419, 2.056, 19.537], [11.518, 2.737, 19.523], [9.039, 4.324, 19.566], [15.412, 3.626, 19.596], [13.048, 5.23, 19.62], [10.685, 6.826, 19.594], [8.248, 8.396, 19.537], [17.055, 6.131, 19.564], [14.578, 7.717, 19.518], [12.215, 9.23, 19.48], [9.88, 10.836, 19.537], [16.221, 10.048, 19.537], [13.884, 11.656, 19.484], [17.464, 4.023, 21.347], [11.043, 4.826, 21.347], [8.636, 6.431, 21.347], [15.056, 5.628, 21.347], [12.648, 7.233, 21.347], [10.241, 8.838, 21.347], [7.833, 10.443, 21.347], [16.661, 8.036, 21.347], [14.253, 9.641, 21.347], [11.846, 11.246, 21.347], [9.438, 2.418, 21.347], [15.858, 12.048, 21.347], [13.451, 3.22, 21.347], [7.432, 2.017, 23.31], [11.444, 2.819, 23.31], [9.037, 4.424, 23.31], [15.457, 3.622, 23.31], [13.05, 5.227, 23.31], [10.642, 6.832, 23.31], [8.234, 8.437, 23.31], [17.062, 6.029, 23.31], [14.655, 7.634, 23.31], [12.247, 9.24, 23.31], [9.839, 10.845, 23.31], [16.26, 10.042, 23.31], [13.852, 11.647, 23.31]]}, "run_times": ["search of a film's placings with PET-MAD (148 atoms): 156 s on 16 vCPUs (Intel Xeon).", "r²SCAN+rVV10 relaxation of a slab, 5 runs (52 to 148 atoms): 57 to 751 s each on 16 vCPUs (AMD EPYC, Intel Xeon).", "r²SCAN+rVV10 levels of a slab (148 atoms): 362 s on 16 vCPUs (Intel Xeon)."]}